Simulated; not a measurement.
{"formula": "Ta8Nb2Al", "space_group": "P-1", "property": "plasma frequency and Fermi velocity", "method": {"name": "r²SCAN", "program": "The DFT code and BoltzTraP2 26.3.1", "known_error": "In our tests on 28 metals, its plasma frequencies missed the measured ones by 13% in the median and were mostly too high, most of all in the magnets Fe and FeSn, at 1.7 and 2.6 times the measured."}, "notes": ["The sums over the Fermi surface are at 300 K, without spin–orbit coupling. The plasma frequency is Drude's, unscreened. All electrons are taken to have one mean free path λ, which isn't calculated. Correlations that make electrons heavier are left out."], "caution": "Some of these results are doubtful; see the notes after them.", "structure": {"cell": {"a": 2.851, "b": 7.167, "c": 9.749, "alpha": 92.11, "beta": 95.99, "gamma": 97.58}, "sites": [["Ta", "2i", 0.1754, 0.6358, 0.9099], ["Ta", "2i", 0.2576, 0.4519, 0.3637], ["Ta", "2i", 0.3549, 0.2725, 0.8185], ["Ta", "2i", 0.4503, 0.0916, 0.273], ["Nb", "2i", 0.0823, 0.8164, 0.4521], ["Al", "1a", 0, 0, 0]], "relaxed_in": "r²SCAN", "starting_structure": "a calculated one from the Alexandria database"}, "values": {"plasma_frequency_eV": 3.97, "rms_fermi_velocity_1e5_m_per_s": 3.16, "resistivity_times_mean_free_path_1e-16_ohm_m2": 10.8, "lowest_plasma_frequency_eV": 3.55, "highest_plasma_frequency_eV": 4.21, "resistivity_times_mean_free_path_along_best_axis_1e-16_ohm_m2": 9.86, "resistivity_times_mean_free_path_along_worst_axis_1e-16_ohm_m2": 12.9}, "ground_state": {"method": "r²SCAN", "program": "dft", "energy_above_hull_meV_per_atom": 56, "magnetic_order": "none"}, "notes_on_the_results": {"notes": ["The plasma frequency is 4.21 eV at 22° from [1−10], 4.11 at 26° from [110] and 3.55 at 7° from c, with a root mean square of 3.97. On their own k-mesh, these sums have 1.07 states per eV and atom at the Fermi level.", "The resistivity times λ is 9.86 × 10⁻¹⁶ Ω m² at 16° from a, 10.1 at 16° from the normal to the ac plane and 12.9 at 5° from c, with a harmonic mean of 10.8.", "A check of the slopes at some points suggests that the interpolation makes the plasma frequency about 3% too low."]}, "run_times": {"this_property": ["r²SCAN single point with band energies, 22 runs (11 atoms, 252 k-points): from 18 s (bands at 554 k-points) to 48 s (bands at 1,320 k-points) on 16 vCPUs, summing to 12 min.", "BoltzTraP2, band interpolation and Boltzmann transport, 3 runs (11 atoms, 9 bands): from 8 s (194 irreducible k-points) to 22 s (1,540 irreducible k-points) on 4 vCPUs (AMD EPYC), summing to 39 s.", "BoltzTraP2, band interpolation and Boltzmann transport, 2 runs (11 atoms, 9 bands): 45 s (4,510 irreducible k-points) and 7.5 min (13,202 irreducible k-points) on 32 vCPUs (Intel Xeon).", "Together these used 7.7 vCPU-hours."]}}